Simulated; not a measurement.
{"material": "amorphous SiO₂/largely crystalline HfO₂ with an oxide layer of Tl, at 10.9×10¹⁴ cations/cm²", "family": "thinner and thicker dipole layers between amorphous silica and largely crystalline hafnia", "design": {"dopant": "Tl", "codopant": null, "share": 50, "cations": 12}, "added_cations_1e14_per_cm2": {"Tl": 10.88}, "method": "Learned potentials made this structure. NEP89 quenched the two films, and PET-MAD relaxed them, and then, with every mass set to 25 u, melted the middle of the stack at 5000 K, held it at 3200 K for 4.5 ps, cooled it to 1400 K in 9 ps and then to 100 K, and relaxed it. r²SCAN at 500 eV (PAW, Γ point, dipole correction) then relaxed it for up to 12 steps, towards 0.12 eV/Å. Atoms tagged 0 stayed where the potentials put them, and those tagged 2 moved as one body. The undoped stacks' and crystalline oxides' values were calculated beforehand in the DFT code, with the same PAW files. A threshold shift is the vacuum step of a blank, which is the same stack with a layer of HfO₂, less this stack's. The blank's layer has as many cations as this one. What HSE06 adds to the blank is taken from a blank with eight. No cell was tested for whether bonds still join the silica to the hafnia.", "check_against_measurements": "At this dose the method failed its check. With La, Al and Y, mean shifts from the blank were 0.37 V off, where predicting no shift gives 0.29, though the three came out in the measured order. From the stack with no layer, which wasn't the check's zero, they were 0.20 V off. The measured values were interpolated or scaled from other doses, and the other elements and quantities are unchecked at this one. No measured shift was compared for Tl.", "limits": "There is no silicon channel, gate metal or fixed charge, and the layer was put at the interface by hand. The potentials have no explicit long-range electrostatics. PET-MAD's energies favour large dipoles more than r²SCAN's do, so it probably exaggerates differences between layers. The slab's free faces can set its gap. The melt's height is fixed by an assumed volume for each oxide, which the added thickness mostly repeats.", "note": "This is one small glass. Its step scatters from glass to glass by 0.6 to 1.2 V, depending on the layer, so only the mean of many is a prediction. A state's shares are as the DFT code divides it among the atoms, and another division would give other shares.", "zero_of_the_shifts": "The blank only adds HfO₂ to HfO₂, which should shift nothing, yet its vacuum step lies 0.41 ± 0.05 V from that of the stack with no layer, for an unknown cause. So the zero of these shifts is unsure by about that much, and those from the blank were mostly more negative than the measured ones.", "threshold_shift_of_all_cells_V": {"mean": -1.462, "standard_error": 0.076, "cells": 119, "mean_from_the_stack_with_no_layer": -1.042}, "r2SCAN": {"vacuum_step_hafnia_less_silica_eV": -0.82, "slab_gap_eV": 2.696, "highest_filled_state_shares": {"Si": 0.0, "O": 0.61, "Hf": 0.03, "Tl": 0.36}, "lowest_empty_state_shares": {"Si": 0.0, "O": 0.22, "Hf": 0.02, "Tl": 0.76}, "threshold_shift_V": -0.867, "largest_force_left_eV_per_angstrom": 0.765, "dopants": {"Tl": {"effective_coordination_number": 2.58, "oxygen_bond_angstrom": 2.483, "share_of_its_oxygens_on_Si": 0.11, "share_of_its_oxygens_on_Hf": 0.89}}, "Si_O_Si_bridges": 47, "oxygens_on_one_Si": 2, "O_O_bonds": 0}, "structure_from_the_learned_potentials": {"cell_angstrom": [10.5, 10.5, 30.0], "elements": "Si O Si O O O O O O Si O O O O Si Si O Si O Si O O O O Si O Si Si O O Si O O Si Si Si O O O Si O Si O O O Si Si Si Si O O O O O O O O O O O Si Si O O Si O O Si O O O O Hf O O O O O O O O O O O Hf Hf Hf O Hf O O O O O Hf Hf O O Hf O Hf O O O Hf O O O O Hf Hf O O Hf O O O O Hf Hf O O Hf Hf O O Hf O O Hf O O O Hf Hf O O O Hf O Hf O Hf O Tl O Tl O Tl Tl Tl Tl Tl Tl O O Tl Tl Tl O Tl O", "tags": "111010101100101011100001100001100000100110101101111001101110001000011100111121222112111212221112212122221211222122212111211211122111122112212222111111111111111111", "positions_angstrom": [[5.247, 9.514, 11.269], [0.072, 0.73, 10.064], [2.526, 8.674, 11.292], [9.895, 1.526, 5.993], [9.308, 5.886, 19.214], [2.95, 8.216, 5.271], [3.994, 8.769, 12.06], [3.954, 6.67, 8.695], [5.908, 2.791, 12.08], [0.288, 0.271, 11.607], [7.539, 0.433, 5.224], [5.524, 9.154, 5.196], [1.684, 7.292, 11.475], [8.316, 4.594, 7.636], [7.974, 10.425, 11.402], [4.426, 3.384, 8.518], [3.302, 2.248, 12.355], [7.248, 4.376, 8.825], [1.732, 2.616, 10.342], [0.412, 2.685, 6.536], [1.203, 8.597, 7.182], [1.874, 0.763, 8.16], [1.94, 2.366, 6.119], [7.475, 5.594, 9.888], [8.282, 5.697, 11.319], [10.326, 4.081, 5.971], [7.068, 9.426, 5.666], [8.041, 10.284, 8.265], [0.317, 2.795, 8.164], [5.407, 8.666, 9.889], [1.765, 2.738, 11.987], [9.375, 7.399, 7.216], [2.1, 6.208, 6.765], [9.219, 7.242, 5.599], [4.06, 9.236, 5.925], [2.875, 1.327, 6.97], [1.413, 4.085, 12.724], [3.12, 4.274, 8.19], [8.546, 5.795, 5.274], [7.382, 2.899, 11.387], [6.692, 9.627, 12.064], [1.636, 7.568, 5.992], [7.615, 6.694, 12.333], [5.764, 4.244, 8.165], [7.389, 3.04, 9.776], [4.588, 2.121, 11.395], [8.265, 1.59, 6.101], [4.161, 8.263, 8.914], [0.591, 6.76, 10.341], [4.423, 2.986, 10.063], [7.75, 10.19, 9.831], [0.289, 7.352, 5.066], [3.415, 0.221, 5.926], [9.877, 5.978, 11.04], [2.858, 8.844, 9.715], [9.588, 9.929, 7.93], [0.633, 1.595, 12.492], [4.835, 0.56, 11.012], [8.056, 1.487, 11.789], [7.849, 1.303, 7.68], [10.303, 8.498, 7.979], [2.657, 5.803, 8.24], [1.437, 5.877, 9.302], [7.112, 9.356, 7.298], [8.732, 4.411, 6.092], [4.313, 8.902, 7.476], [8.168, 8.371, 5.064], [1.01, 1.738, 9.177], [1.578, 9.839, 11.845], [10.494, 8.048, 9.535], [4.19, 2.051, 7.616], [7.878, 3.098, 5.6], [4.195, 9.681, 19.566], [8.002, 3.087, 20.533], [0.781, 6.258, 21.266], [2.906, 6.104, 19.133], [0.79, 4.175, 24.935], [0.701, 9.799, 17.304], [4.292, 4.175, 24.935], [0.792, 9.424, 24.935], [9.544, 1.766, 22.926], [4.295, 0.579, 21.22], [3.289, 7.094, 15.118], [7.792, 9.423, 24.934], [7.791, 9.82, 19.573], [4.291, 4.561, 19.481], [6.058, 7.263, 20.83], [4.293, 9.423, 24.935], [2.618, 7.058, 20.843], [6.043, 9.741, 23.115], [6.04, 1.768, 22.926], [9.543, 9.74, 23.114], [7.738, 0.621, 21.236], [6.075, 8.628, 19.255], [9.43, 7.058, 20.805], [2.541, 8.273, 24.506], [4.289, 6.983, 24.873], [7.737, 5.814, 21.268], [9.543, 3.024, 24.508], [4.306, 3.117, 21.028], [4.292, 5.608, 23.405], [7.794, 4.174, 24.936], [7.794, 6.982, 24.876], [4.294, 1.734, 24.882], [0.797, 10.064, 19.273], [2.542, 4.492, 23.117], [2.633, 0.63, 19.151], [2.124, 8.72, 19.92], [9.543, 4.488, 23.113], [6.042, 3.023, 24.508], [9.543, 8.272, 24.506], [6.02, 5.956, 19.259], [0.792, 6.982, 24.879], [4.294, 0.361, 23.41], [2.536, 7.019, 22.921], [4.316, 5.784, 21.266], [0.793, 1.733, 24.881], [4.309, 5.019, 17.235], [7.619, 4.682, 19.333], [3.168, 6.694, 17.128], [2.544, 1.771, 22.927], [7.876, 4.579, 17.381], [9.66, 1.965, 20.862], [2.542, 3.025, 24.51], [2.834, 3.281, 18.991], [0.802, 0.539, 21.234], [2.562, 2.046, 20.666], [6.044, 4.491, 23.117], [6.043, 7.016, 22.923], [6.007, 1.951, 20.697], [7.78, 8.346, 21.048], [9.774, 8.686, 19.613], [0.761, 3.071, 20.676], [7.794, 0.358, 23.408], [0.792, 5.61, 23.405], [5.937, 3.352, 19.1], [4.32, 8.326, 21.05], [7.792, 1.732, 24.877], [0.794, 0.361, 23.408], [7.943, 9.751, 17.547], [7.794, 5.608, 23.406], [9.546, 7.016, 22.923], [6.042, 8.273, 24.505], [2.543, 9.744, 23.118], [0.327, 4.266, 18.105], [1.298, 6.179, 16.832], [6.255, 3.374, 16.48], [5.931, 0.578, 19.213], [1.048, 6.708, 14.476], [9.716, 7.625, 17.178], [6.434, 7.116, 17.103], [9.478, 0.838, 16.629], [2.638, 9.883, 15.849], [9.995, 3.713, 14.126], [9.421, 9.921, 11.984], [8.239, 4.143, 11.974], [4.363, 5.839, 13.451], [8.201, 8.084, 14.024], [2.942, 2.9, 16.681], [3.792, 8.595, 17.739], [5.954, 10.496, 16.652], [9.546, 0.821, 19.202]]}, "structure_after_r2SCAN": {"cell_angstrom": [10.5, 10.5, 30.0], "elements": "Si O Si O O O O O O Si O O O O Si Si O Si O Si O O O O Si O Si Si O O Si O O Si Si Si O O O Si O Si O O O Si Si Si Si O O O O O O O O O O O Si Si O O Si O O Si O O O O Hf O O O O O O O O O O O Hf Hf Hf O Hf O O O O O Hf Hf O O Hf O Hf O O O Hf O O O O Hf Hf O O Hf O O O O Hf Hf O O Hf Hf O O Hf O O Hf O O O Hf Hf O O O Hf O Hf O Hf O Tl O Tl O Tl Tl Tl Tl Tl Tl O O Tl Tl Tl O Tl O", "tags": "111010101100101011100001100001100000100110101101111001101110001000011100111121222112111212221112212122221211222122212111211211122111122112212222111111111111111111", "positions_angstrom": [[5.251, 9.498, 11.25], [0.055, 0.733, 10.056], [2.528, 8.689, 11.278], [9.895, 1.526, 5.993], [8.918, 4.743, 18.887], [2.95, 8.216, 5.271], [3.992, 8.783, 12.039], [3.954, 6.67, 8.695], [5.91, 2.673, 12.051], [0.277, 0.287, 11.61], [7.539, 0.433, 5.224], [5.524, 9.154, 5.196], [1.68, 7.309, 11.437], [8.316, 4.594, 7.636], [7.986, 10.406, 11.404], [4.426, 3.384, 8.518], [3.314, 2.139, 12.334], [7.25, 4.372, 8.84], [1.733, 2.596, 10.355], [0.412, 2.685, 6.536], [1.203, 8.597, 7.182], [1.874, 0.763, 8.16], [1.94, 2.366, 6.119], [7.476, 5.599, 9.867], [8.285, 5.697, 11.312], [10.326, 4.081, 5.971], [7.068, 9.426, 5.666], [8.041, 10.284, 8.265], [0.317, 2.795, 8.164], [5.426, 8.618, 9.883], [1.773, 2.705, 12.021], [9.375, 7.399, 7.216], [2.1, 6.208, 6.765], [9.219, 7.242, 5.599], [4.06, 9.236, 5.925], [2.875, 1.327, 6.97], [1.588, 4.109, 12.693], [3.12, 4.274, 8.19], [8.546, 5.795, 5.274], [7.389, 2.88, 11.38], [6.677, 9.65, 12.062], [1.636, 7.568, 5.992], [7.611, 6.784, 12.231], [5.764, 4.244, 8.165], [7.393, 3.028, 9.761], [4.581, 2.058, 11.346], [8.265, 1.59, 6.101], [4.168, 8.257, 8.922], [0.585, 6.747, 10.338], [4.413, 3.003, 10.061], [7.75, 10.17, 9.824], [0.289, 7.352, 5.066], [3.415, 0.221, 5.926], [9.888, 5.932, 11.015], [2.866, 8.851, 9.695], [9.588, 9.929, 7.93], [0.62, 1.595, 12.502], [4.833, 0.523, 10.874], [8.103, 1.477, 11.744], [7.849, 1.303, 7.68], [10.303, 8.498, 7.979], [2.657, 5.803, 8.24], [1.436, 5.879, 9.282], [7.112, 9.356, 7.298], [8.732, 4.411, 6.092], [4.313, 8.902, 7.476], [8.168, 8.371, 5.064], [1.003, 1.736, 9.196], [1.591, 9.873, 11.787], [10.481, 8.032, 9.52], [4.19, 2.051, 7.616], [7.878, 3.098, 5.6], [3.915, 8.447, 19.377], [7.765, 1.871, 20.232], [0.474, 4.992, 20.983], [2.582, 4.834, 18.878], [0.499, 2.924, 24.696], [0.453, 8.597, 17.044], [4.0, 2.924, 24.696], [0.5, 8.173, 24.697], [9.252, 0.515, 22.687], [3.963, -0.666, 21.014], [3.091, 6.254, 14.991], [7.5, 8.172, 24.696], [7.53, 8.61, 19.355], [4.027, 3.318, 19.236], [5.785, 5.975, 20.57], [4.001, 8.172, 24.696], [2.323, 5.801, 20.613], [5.751, 8.49, 22.877], [5.749, 0.517, 22.687], [9.251, 8.489, 22.876], [7.476, -0.601, 20.99], [5.806, 7.403, 19.023], [9.113, 5.811, 20.556], [2.249, 7.022, 24.267], [3.997, 5.732, 24.634], [7.453, 4.575, 21.014], [9.251, 1.773, 24.269], [4.026, 1.891, 20.819], [4.001, 4.358, 23.166], [7.502, 2.923, 24.697], [7.503, 5.731, 24.637], [4.002, 0.483, 24.643], [0.525, 8.822, 19.04], [2.25, 3.242, 22.878], [2.351, -0.622, 18.93], [1.8, 7.466, 19.732], [9.251, 3.237, 22.874], [5.751, 1.772, 24.27], [9.251, 7.022, 24.268], [5.75, 4.671, 18.961], [0.5, 5.731, 24.64], [4.002, -0.89, 23.171], [2.245, 5.768, 22.683], [4.031, 4.534, 21.002], [0.501, 0.482, 24.642], [3.975, 3.772, 16.924], [7.343, 3.415, 18.942], [2.866, 5.505, 16.887], [2.252, 0.52, 22.688], [7.649, 3.084, 17.011], [9.375, 0.719, 20.639], [2.25, 1.774, 24.271], [2.566, 2.007, 18.764], [0.519, -0.692, 20.989], [2.304, 0.77, 20.468], [5.752, 3.24, 22.878], [5.751, 5.766, 22.685], [5.739, 0.761, 20.525], [7.485, 7.116, 20.796], [9.461, 7.455, 19.333], [0.494, 1.837, 20.482], [7.502, -0.892, 23.169], [0.5, 4.359, 23.167], [5.655, 2.064, 18.897], [4.042, 7.05, 20.801], [7.5, 0.481, 24.639], [0.502, -0.89, 23.17], [7.448, 8.806, 17.301], [7.503, 4.357, 23.167], [9.254, 5.765, 22.685], [5.75, 7.023, 24.266], [2.252, 8.494, 22.879], [0.324, 3.078, 18.295], [1.012, 5.066, 16.497], [5.794, 3.444, 15.531], [5.603, -0.615, 19.062], [0.82, 5.976, 14.149], [9.404, 6.357, 16.929], [6.064, 6.74, 16.728], [9.291, -0.38, 16.388], [2.569, 8.772, 15.773], [9.497, 3.113, 15.272], [9.432, 9.909, 11.985], [8.151, 4.171, 11.965], [4.069, 5.398, 13.033], [8.097, 7.963, 14.057], [2.544, 1.747, 16.35], [3.494, 7.376, 17.571], [5.959, 10.678, 16.855], [9.28, -0.412, 18.972]]}, "run_times": ["melt and quench of 2 cells with the learned potential PET-MAD, 64 runs (162 atoms): 2,665 to 5,609 s each on 4 vCPUs (AMD EPYC, Intel Xeon).", "r²SCAN relaxation, 119 runs (162 atoms): 107 to 829 s each on 16 vCPUs (AMD EPYC, Intel Xeon).", "HSE06 single point, 4 runs (162 atoms): 426 to 900 s each on 16 vCPUs (AMD EPYC, Intel Xeon)."]}